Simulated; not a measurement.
{"formula": "RbZn4AsP2", "space_group": "P4/mmm", "property": "spin–orbit splittings at the band edges", "method": {"name": "r²SCAN with spin–orbit coupling", "program": "dft", "known_error": "In our tests on 11 semiconductors with no atom heavier than tellurium, r²SCAN's split-off energies were typically 5% under the measured ones (in Carrier and Wei, arXiv:cond-mat/0403409), while its gaps are usually too narrow, and its spin splittings have had only one test against measurement (Sakano et al., arXiv:1205.3005)."}, "notes": ["The bands, and so the gap, were made self-consistent with spin–orbit coupling, with no atom moved.", "The crystal has an inversion, which with time reversal keeps every level twofold, so no band's spins are split."], "values": {"r²SCAN_gap_without_the_coupling_eV": 0.57, "r²SCAN_gap_with_the_coupling_eV": 0.52, "valence_top_at": "Γ", "conduction_bottom_at": "Γ", "valence_split_off_energy_eV": 0.14, "valence_spin_splitting_meV": 0, "valence_spin_splitting_coefficient_α_eV_Å": 0, "conduction_spin_splitting_meV": 0, "conduction_spin_splitting_coefficient_α_eV_Å": 0}, "structure": {"cell": {"a": 4.069, "c": 10.285}, "sites": [["Rb", "1a", 0, 0, 0], ["Zn", "4i", 0, 0.5, 0.3383], ["As", "1b", 0, 0, 0.5], ["P", "2h", 0.5, 0.5, 0.2143]], "relaxed_in": "r²SCAN", "starting_structure": "a calculated one, made by putting other elements into a structure from the Materials Project or the Crystallography Open Database and relaxing it with the learned potential PET-OMat"}, "ground_state": {"method": "r²SCAN", "program": "dft", "energy_above_hull_meV_per_atom": 12, "magnetic_order": "none"}, "notes_on_the_results": {"notes": ["Without the coupling, the valence edge at Γ has three levels within 153 meV. With it, the second pair of levels there lies 74 meV lower than the first, and the third 232 meV lower. That fits one threefold level which the crystal field has split, with a split-off energy of 138 meV, though the levels' orbitals weren't examined.", "Without the coupling, the conduction edge isn't a threefold level that lies clear of the other bands, so it gets no split-off energy.", "The remaining notes are on the crystal's structure and ground state.", "Another structure of this formula, one from our own calculations in space group P4mm, lies 11 meV per atom below the crystal.", "At its size, the gap in r²SCAN is typically 20 to 40% too narrow, by our tests, and can be under half the real one."]}, "run_times": {"this_property": ["r²SCAN+SOC single point with band energies (8 atoms, 100 k-points, with a search for the band edges over many further k-points): 7 s on 16 vCPUs (Intel Xeon)."]}}